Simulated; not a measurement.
{"formula": "K2Zn6O7", "space_group": "P4_2/mnm", "property": "spin–orbit splittings at the band edges", "method": {"name": "r²SCAN with spin–orbit coupling", "program": "dft", "known_error": "In our tests on 11 semiconductors with no atom heavier than tellurium, r²SCAN's split-off energies were typically 5% under the measured ones (in Carrier and Wei, arXiv:cond-mat/0403409), while its gaps are usually too narrow, and its spin splittings have had only one test against measurement (Sakano et al., arXiv:1205.3005)."}, "notes": ["The bands, and so the gap, were made self-consistent with spin–orbit coupling, with no atom moved.", "The crystal has an inversion, which with time reversal keeps every level twofold, so no band's spins are split.", "The remaining notes are on the crystal's structure and ground state.", "The gap of an oxide of Zn, Cd, In or tetravalent Sn in r²SCAN is often half the real one."], "values": {"r²SCAN_gap_without_the_coupling_eV": 1.4, "r²SCAN_gap_with_the_coupling_eV": 1.4, "valence_top_at": "Γ", "conduction_bottom_at": "Γ", "valence_spin_splitting_meV": 0, "valence_spin_splitting_coefficient_α_eV_Å": 0, "conduction_spin_splitting_meV": 0, "conduction_spin_splitting_coefficient_α_eV_Å": 0}, "structure": {"cell": {"a": 10.823, "c": 3.318}, "sites": [["K", "4f", 0.3579, 0.3579, 0], ["Zn", "4f", 0.1214, 0.1214, 0], ["Zn", "8i", 0.1521, 0.5869, 0], ["O", "2a", 0, 0, 0], ["O", "4g", 0.3075, 0.6925, 0], ["O", "8i", 0.0042, 0.6878, 0]], "relaxed_in": "r²SCAN", "starting_structure": "a measured one from the Crystallography Open Database"}, "ground_state": {"method": "r²SCAN", "program": "dft", "energy_above_hull_meV_per_atom": 6, "magnetic_order": "none"}, "notes_on_the_results": {"notes": ["Without the coupling, neither edge is a threefold level that lies clear of the other bands, so no split-off energy is given.", "The remaining notes are on the crystal's structure and ground state.", "The crystal's relaxation began in space group P4_2nm with 30 atoms in the primitive cell, and ended within 0.03 Å of the higher symmetry of space group P4_2/mnm."]}, "run_times": {"this_property": ["r²SCAN+SOC single point with band energies (30 atoms, 32 k-points, with a search for the band edges over many further k-points): 52 s on 16 vCPUs (AMD EPYC)."]}}